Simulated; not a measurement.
{"formula": "TiSnF6", "space_group": "C2/c", "property": "large polarons", "method": {"name": "r²SCAN, by Fröhlich's model and Feynman's solution of it, from the band masses, the Born charges and the vibrations at Γ", "program": "dft", "known_error": "In our tests on six simple semiconductors and halides, the electrons' coupling lay within 20% of the value that follows from measurements in five (listed by Devreese, arXiv:cond-mat/0004497) and was half of it in CuCl (whose measured phonon we took from memory), and holes, edges of d or f bands and compounds of Pb, Bi or Po weren't tested."}, "notes": ["Spin–orbit coupling is left out. Where an edge is made of the levels of Sn, other than s levels, it can change that carrier's mass severalfold, and the other values change with the mass.", "Masses are in electron masses, at the polar phonons' energy from each band edge, and α is the Fröhlich coupling. The model leaves out short-range forces, which can trap a carrier whatever its α.", "Here k is in the reciprocal vectors of the cell that is given.", "The remaining notes are on the crystal's structure and ground state.", "The gap of a halide in r²SCAN is typically 25 to 35% too narrow, by our tests."], "caution": "The crystal's structure or ground state is in some doubt; see the notes after the results.", "structure": {"cell": {"a": 9.748, "b": 5.015, "c": 9.907, "beta": 103.46}, "sites": [["Ti", "4c", 0.25, 0.25, 0], ["Sn", "4e", 0, 0.2419, 0.25], ["F", "8f", 0.0925, 0.417, 0.8781], ["F", "8f", 0.1435, 0.0523, 0.4975], ["F", "8f", 0.1868, 0.3753, 0.1545]], "relaxed_in": "r²SCAN", "starting_structure": "a guess, made by putting other elements into another crystal's structure, and relaxing or resizing it with learned potentials"}, "values": {"electron_frohlich_coupling": null, "electron_polaron_binding_meV": null, "electron_polaron_mass_m_e": null, "hole_frohlich_coupling": null, "hole_polaron_binding_meV": null, "hole_polaron_mass_m_e": null, "mean_longitudinal_polar_phonon_meV": 43}, "ground_state": {"method": "r²SCAN", "program": "dft", "energy_above_hull_meV_per_atom": 7, "magnetic_order": "none"}, "notes_on_the_results": {"notes": ["ε∞ is 3.01 and ε₀ is too large to be sure of, and 1/ε∞ − 1/ε₀, as a mean over directions, is 0.308. The longitudinal polar modes that screen most lie between 17 and 85 meV. One mean stands for them only roughly.", "Electrons, at Γ: the conductivity mass is 8.9, and α uses ⟨√m⟩² = 9.8. Summed over the polar modes, α is 18.17, and with a mean phonon of 43 meV the length √(ħ/2mω) is 3.0 Å. The polaron is bound by 1640 meV, and its mass is 22000. The polaron's binding and mass are unsure, since so strongly coupled a carrier may well trap itself and hop, which a large polaron's model doesn't describe. None of these numbers for the electrons counts as a value, since in r²SCAN another valley at the zone-boundary point k = (0.5, 0.5, −0.5), or a flat stretch of the band, lies within 0.05 eV of their edge, and the model leaves that out.", "Holes, at the zone-boundary point k = (0.5, 0.5, −0.5): the conductivity mass is 1.5, and α uses ⟨√m⟩² = 1.5. Summed over the polar modes, α is 7.11, and with a mean phonon of 43 meV the length √(ħ/2mω) is 7.6 Å. The polaron is bound by 359 meV, and its mass is 27. The polaron's binding and mass are unsure, since so strongly coupled a carrier may well trap itself and hop, which a large polaron's model doesn't describe. None of these numbers for the holes counts as a value, since in r²SCAN another valley at the zone-boundary point k = (1, 0, 0), or a flat stretch of the band, lies within 0.05 eV of their edge, and the model leaves that out.", "The remaining notes are on the crystal's structure and ground state.", "The crystal lies 7 meV per atom above another structure of this formula, one from our own calculations in space group P-1."]}, "run_times": {"this_property": ["r²SCAN DFPT Γ-point phonons, permittivity and Born charges with their ground state (16 atoms, 50 k-points, further k-points of its own for the field's response): 71 s on 16 vCPUs (Intel Xeon).", "r²SCAN single point with band energies, 2 runs (16 atoms, 50 k-points): 5 s (bands at 105 k-points) and 5 s (bands at 189 k-points) on 16 vCPUs (AMD EPYC).", "r²SCAN single point with band energies, 5 runs (16 atoms, 50 k-points): from 9 s (bands at 5 k-points) to 11 s (bands at 7 k-points) on 4 vCPUs (Intel Xeon), summing to 50 s.", "Together these used 25 vCPU-minutes."]}}